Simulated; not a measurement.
{"formula": "AgMgF3", "space_group": "R-3", "property": "Bader charges", "method": {"name": "r²SCAN, with Bader's analysis of the density", "program": "our DFT code", "known_error": "In our tests on over 100 crystals, our DFT code's and VASP's mean charges of an element differed by 0.01 e in the median, and by about 0.3 e at most, in perchlorates, where our DFT code's match a calculation with all the electrons."}, "notes": ["A Bader charge is not an oxidation state: in a salt it's usually smaller, and in an alloy it also counts how the atoms share the space.", "Our own script averages the atoms' charges, and gives any maximum of the density on a bond between two like atoms of a non-metal or metalloid to those atoms.", "The remaining notes are on the crystal's structure and ground state.", "r²SCAN puts Cu's and Ag's filled d levels too high, so such a compound's gap is typically 1 to 2 eV too narrow, and can close."], "values": {"mean_charges_e": {"Ag": 0.78, "Mg": 1.79, "F": -0.86}, "mean_basin_volumes_Å3": {"Ag": 18.9, "Mg": 4.5, "F": 14.3}}, "structure": {"cell": {"a": 5.293, "c": 16.491}, "sites": [["Ag", "6c", 0, 0, 0.1443], ["Mg", "6c", 0, 0, 0.339], ["F", "18f", 0.0095, 0.3874, 0.9329]], "relaxed_in": "r²SCAN", "starting_structure": "a calculated one from the Alexandria database"}, "ground_state": {"method": "r²SCAN", "program": "our DFT code", "energy_above_hull_meV_per_atom": 46, "magnetic_order": "none"}, "notes_on_the_results": {"notes": ["The remaining notes are on the crystal's structure and ground state.", "The crystal lies 46 meV per atom above another structure of this formula, one from the Materials Project in space group R-3c."]}, "run_times": {"this_property": ["Our DFT code, r²SCAN single point with Bader charges (10 atoms, 320 k-points): 11 s on 4 vCPUs (Intel Xeon)."]}}